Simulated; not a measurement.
{"formula": "Ag2S3", "space_group": "Fdd2", "property": "dielectric response", "method": {"name": "r²SCAN perturbation theory for the field, and r²SCAN+rVV10 finite displacements for the vibrations, at 0 K", "program": "dft", "known_error": "In our tests against measurements, in r²SCAN, electronic permittivities over 5, in transition metals' compounds, were typically 16% too high (12 crystals), and static ones under 20 in those compounds were 13% off (10, mostly measured at room temperature)."}, "notes": ["In our tests on crystals that have gaps under 1.5 eV and no Pb or Bi, the electronic permittivity was up to 40% off.", "The indices and the reflectance, at normal incidence, hold well below the gap and above the vibrations, and the polarisability is by Clausius and Mossotti's relation. A single permittivity is a mean over directions, and the single index and the reflectance follow from the mean electronic permittivity. The principal indices are listed lowest first, and the birefringence is their spread.", "Tensors have x along a and y in the plane of a and b, and a Born tensor is that of the atom at its site's listed position, with a row for each direction of the field. An element's sites are numbered in the structure's order.", "The listed frequencies are harmonic, at Γ and transverse, with each degenerate set given once, and a negative one is imaginary. Stability away from Γ wasn't calculated.", "The static permittivity is for a cell that keeps its shape, so it leaves out any part from a piezoelectric strain.", "The remaining notes are on the crystal's structure and ground state.", "r²SCAN+rVV10 puts Cu's and Ag's filled d levels too high, so such a compound's gap is typically 0.6 to 1.1 eV too narrow, and can close."], "caution": "Some of these results are doubtful; see the notes after them.", "values": {"static_permittivity": 9.98, "electronic_permittivity": 7.1, "ionic_permittivity": 2.89, "refractive_index": 2.66, "principal_refractive_indices": [2.398, 2.584, 2.978], "birefringence": 0.58, "reflectance_below_the_gap": 0.206, "electronic_polarisability_Å3_per_formula_unit": 17.9, "static_permittivity_tensor": [[12.4, 0, 0], [0, 8.99, 0], [0, 0, 8.52]], "electronic_permittivity_tensor": [[8.87, 0, 0], [0, 6.68, 0], [0, 0, 5.75]], "born_charges_e": [{"site": "Ag", "mean": 0.98, "tensor": [[1.17, -0.07, 0.22], [-0.11, 1.02, 0.05], [0.1, -0.01, 0.76]]}, {"site": "S1", "mean": 0.22, "tensor": [[0.92, 1.11, 0], [0.78, -0.18, 0], [0, 0, -0.07]]}, {"site": "S2", "mean": -1.1, "tensor": [[-1.63, -0.27, 0.48], [-0.32, -0.93, 0.28], [-0.13, 0.01, -0.72]]}], "infrared_active_frequencies_cm-1": [45, 49, 55, 79, 80, 81, 104, 130, 133, 153, 155, 160, 161, 244, 284, 290, 301, 416, 422, 446], "permittivity_that_each_adds": [0.72, 0.0, 0.5, 0.19, 0.01, 0.22, 0.46, 0.03, 0.17, 0.0, 0.24, 0.03, 0.0, 0.02, 0.0, 0.11, 0.03, 0.03, 0.13, 0.0], "other_optical_frequencies_cm-1": [-15, 37, 109, 145, 254, 290, 442], "highest_polar_longitudinal_frequency_cm-1": 446}, "structure": {"cell": {"a": 12.162, "b": 16.744, "c": 4.385}, "sites": [["Ag", "16b", 0.049, 0.2071, 0], ["S", "8a", 0, 0, 0.3305], ["S", "16b", 0.1077, 0.0624, 0.0461]], "relaxed_in": "r²SCAN+rVV10", "starting_structure": "a calculated one from the Alexandria database"}, "ground_state": {"method": "r²SCAN+rVV10", "program": "dft", "energy_above_hull_meV_per_atom": 113, "magnetic_order": "none"}, "notes_on_the_results": {"notes": ["The least direct gap is only 1.01 eV in r²SCAN+rVV10, whose gaps are usually too narrow, so the electronic permittivity and the figures that grow with it may be too large. In our tests r²SCAN's ε∞ was 7% above measurement in GaAs, but 29% in Cu₂O, whose band edge has d states.", "Of the 2.89 that the ions add to the mean permittivity, 0.72 comes from the vibration at 45 cm⁻¹ (kinetic energy 78% Ag and 22% S), 0.50 from that at 55 cm⁻¹ (61% Ag and 39% S) and 0.46 from that at 104 cm⁻¹ (61% S and 39% Ag).", "The lowest optical vibration's kinetic energy is 50% Ag and 50% S, and the highest one's 100% S.", "The lowest frequency is too near zero to tell whether the crystal would distort, since for such a vibration a real one under 20 cm⁻¹ can't be told from an imaginary one.", "By site, the lowest vibration's kinetic energy is 50% Ag, 36% S2 and 13% S1."]}, "run_times": {"this_property": ["r²SCAN+rVV10 finite-difference Γ-point phonons with their ground state (10 atoms, 160 k-points): 6.0 min on 4 vCPUs (Intel Xeon Platinum 8375C).", "r²SCAN DFPT permittivity and Born charges with their ground state (10 atoms, 160 k-points, further k-points of its own for the field's response): 3.0 min on 4 vCPUs (Intel Xeon 6975P-C).", "Together these used 36 vCPU-minutes."]}}